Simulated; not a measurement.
{"formula": "W2MoAl8", "space_group": "C2/m", "property": "orbital make-up of the electronic states", "method": {"name": "r²SCAN, with Löwdin's projections of the states", "program": "our DFT code", "known_error": "In our tests on 61 crystals, our DFT code and VASP agreed within 0.05 eV on a centre and 1 point on a share nine times in ten, but another choice of orbitals often changes a share by 10 to 60% of itself, and typically moves a centre by 0.1 eV, or by 0.3 for an early metal's d and 0.7 for a metal's p."}, "notes": ["Our DFT code projects the states on free atoms' orbitals, made orthogonal by Löwdin's method, and our own script averages over energy, so counts and shares are approximate.", "A shell's centre is the mean energy of the middle 80% of its filled states, over all its element's atoms, and its marks are the means around their 10% and 90% points. Its count includes its share of the bonds, so a formally empty shell has one too.", "Energies are from the Fermi level, and states are counted down to −17 eV. A shell may have gaps between its marks, so its centre is a mean and needn't be a level. Weight in a distant band can pull a mark far out, and the centre too.", "Densities of states are of both spins, and are converged to about 5%, except beside narrow peaks and in dips. Those at the Fermi level are averaged over about 0.1 eV, so beside a steep edge they take in its tail.", "The rest of the states lies in shells that aren't named, such as most elements' outer s, or in no orbital, as between the atoms. Most metals' empty p shells aren't projected on, so their neighbours' counts and shares take in part of that weight.", "These states are calculated without spin–orbit coupling, which would split W 5d."], "caution": "The crystal's structure or ground state is in some doubt; see the notes after the results.", "structure": {"cell": {"a": 9.129, "b": 3.651, "c": 10.021, "beta": 100.89}, "sites": [["W", "4i", 0.0942, 0, 0.6579], ["Mo", "2a", 0, 0, 0], ["Al", "4i", 0.1864, 0, 0.2774], ["Al", "4i", 0.2718, 0, 0.9095], ["Al", "4i", 0.3672, 0, 0.5427], ["Al", "4i", 0.4604, 0, 0.1789]], "relaxed_in": "r²SCAN", "starting_structure": "a calculated one from the Open Quantum Materials Database"}, "values": {"filled_shells": {"W 5d": {"electrons_per_atom": 5.5, "centre_eV": -2.16, "lower_mark_eV": -5.2, "upper_mark_eV": -0.6}, "Mo 4d": {"electrons_per_atom": 5.8, "centre_eV": -2.52, "lower_mark_eV": -5.4, "upper_mark_eV": -0.8}, "Al 3p": {"electrons_per_atom": 2.1, "centre_eV": -4.11, "lower_mark_eV": -8.3, "upper_mark_eV": -1.2}}, "states_at_the_fermi_level_per_eV_per_atom": 0.052, "mean_states_per_eV_per_atom_in_ranges_from_the_fermi_level": {"−1.5 to 0 eV": 0.53, "−0.3 to 0 eV": 0.33, "0 to 0.3 eV": 0.028, "0 to 1.5 eV": 0.31}, "shares_at_the_fermi_level_percent": {"W 5d": 41, "Al 3p": 31, "Mo 4d": 10, "the rest": 19}, "states_at_the_fermi_level_per_eV_per_atom_of_its_element": {"W 5d": 0.12, "Mo 4d": 0.057, "Al 3p": 0.022}}, "ground_state": {"method": "r²SCAN", "program": "our DFT code", "energy_above_hull_meV_per_atom": 0, "magnetic_order": "none"}, "notes_on_the_results": {"notes": ["Within 1.5 eV of the Fermi level the density of states, per eV and atom and averaged over about 0.1 eV, is highest (0.93) at −1.25 eV. Within 1.5 eV of the Fermi level it is lowest (0.027) at +0.15 eV.", "The remaining notes are on the crystal's structure and ground state.", "The ground state's bands, in r²SCAN, touch or overlap only slightly, and that functional can close a real gap."]}, "run_times": {"this_property": ["Our DFT code, r²SCAN single point with density of states (11 atoms, 484 k-points, 2,527-point k-mesh for the density of states): 41 s on 16 vCPUs (AMD EPYC)."]}}